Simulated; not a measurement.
{"subject": "Diffusion of one Ir adatom on Au(111) under 3% of biaxial compression", "series": ["Adatoms on Au(111) under 3% of biaxial compression, in which the adatom changes", "Ir adatoms on Au(111), under strain, in which the biaxial strain changes"], "substrate": "The cell has Au₆₄ and one adatom, in 11.25 × 11.25 Å at 60°, and is 22.6 Å high. It was cut from the fcc crystal (a = 4.101 Å in r²SCAN+rVV10), with close-packed rows along x, and its lowest 32 atoms are held. The clean slab was relaxed in each semilocal method, also from one random shake, which found nothing lower by over 0.02 eV. No other reconstruction was tried, whatever the real face does.", "method": {"r²SCAN+rVV10": "Plane-wave PAW in the DFT code, with a cutoff of 570 eV (the middle of a smooth one), 3 × 3 k-points centred on Γ, Gaussian smearing of 0.15 eV extrapolated to zero, and a dipole correction. Spin is collinear, with a free moment. Each site and saddle is converged to 0.03 eV/Å on DFT's own forces, and each saddle's DFT curvature along its path is negative or nearly zero, unless a doubt says otherwise. Forces had an SCF tolerance of 1e-6 eV an atom, which is looser than the default. Each energy had the default, and the program's search for lower electronic states.", "PBEsol": "Converged in the same way at its own lattice constant (-0.4%), with a cutoff of 420 eV. Its points began at r²SCAN+rVV10's, and it had no search of its own for other sites or paths.", "RPBE": "Converged in the same way at its own lattice constant (+2.4%), with a cutoff of 420 eV. Its points began at r²SCAN+rVV10's, and it had no search of its own for other sites or paths.", "search": "The learned potential PET-MAD-S v1.6.0, corrected to this case's 36 r²SCAN+rVV10 points, proposed the structures. From 6 unlike places it found 2 sites and traced 3 paths between sites, and 6 exchanges with one surface atom, of which DFT followed the lowest if it came within about 0.6 eV of the hops. Every energy here is DFT's, but which sites a saddle joins, and the stability of each point in other directions, rest on that corrected potential.", "left_out": "The energies have no zero-point or thermal part, and no spin–orbit coupling. The cell is neutral, and the surface has no defects but those named."}, "known_errors": ["No measurement on a strained, capped, alloyed or partly covered metal was compared. Against 87 measured barriers on flat faces, mostly of metals, r²SCAN+rVV10's median error is 26% (0.08 eV), more often too high than too low, which misses our mark of 20%. Between cases that share an adatom or a substrate and differ by over 0.1 eV, it has the right order in 169 of 186 pairs, with a mean error of 47% of the mean difference. The measurements have errors too, and those of different laboratories sometimes differ severalfold. On the 67 that all three have, the median errors are 25% in r²SCAN+rVV10, 26% in PBEsol and 19% in RPBE.", "Against 26 measured adsorption energies of metal atoms, nearly all on metals, r²SCAN+rVV10's median error is 26% (0.53 eV; always guessing the measured median gives 15%), and it binds too strongly in 21. That misses our mark of 10%.", "A harder search from other starts, begun on another potential, was made for 24 random cases of this sort. It changed none of 31 barriers by over 0.03 eV, and 2 more had a value in only one of the searches. Rearranged structures are only met by chance, and it met one over 0.1 eV below the usual search's lowest in 1 of those cases. In one its lowest site was 1.6 eV (20%) higher.", "In 15 random cases on flat metals, two more layers with a finer k-mesh and more vacuum changed barriers by a mean of 0.01 eV (2% of their mean size) and at most 0.03 eV, and adsorption energies by a mean of 0.04 eV (1% or less of their mean size) and at most 0.14 eV. In 1 case the larger cell gave no barrier. In one more the two cells' lowest sites were unlike structures, 2.8 eV apart.", "In 11 random cases on flat metals, a wider cell changed barriers by a mean of 0.01 eV (3% of their mean size) and at most 0.07 eV, and adsorption energies by a mean of 0.04 eV (1% of their mean size) and at most 0.11 eV. In one more the two cells' lowest sites were unlike structures, 1.1 eV apart."], "meanings": "An adsorption energy is from the clean slab and the free atom, and is negative where the atom binds. A barrier for hopping is the highest saddle on the lowest route that was found from the adatom's lowest site to a copy of it, less that site's energy. A structure counts as rearranged, and not as a site, if an atom of the slab has left its place, or if the adatom lies over 2 Å below where it would touch the slab from above (by covalent radii). In an exchange the adatom takes a surface atom's place, and that atom becomes the adatom. Its barrier also counts from the lowest site.", "energies_eV": {"barrier for hopping, in the easiest direction": {"r²SCAN+rVV10": 0.159, "PBEsol": 0.124, "RPBE": 0.193}, "barrier for exchange with a surface atom": {"r²SCAN+rVV10": 0.614, "PBEsol": 0.789, "RPBE": 0.428}, "adsorption energy": {"r²SCAN+rVV10": -3.575, "PBEsol": -4.239, "RPBE": -3.063}, "energy after an exchange, from the adatom's lowest site": {"r²SCAN+rVV10": -2.071}}, "agreement_between_methods": ["The barrier for hopping spans 0.069 eV among these 3 methods, or 43% of their mean size.", "The adsorption energy spans 1.176 eV among these 3 methods, or 32% of their mean size.", "Of the easiest hop and exchange, the easiest hop is lower in r²SCAN+rVV10, PBEsol and RPBE.", "They agree on the sign of each energy that more than one of them gives."], "rates_per_second": {"about": "At 25, 100, 250 and 400 °C, for crossing one copy of that saddle from the site that its barrier counts from, by transition-state theory with no tunnelling or recrossing. Every method takes r²SCAN+rVV10's prefactors, which treat the adatom alone, on a held slab, as a quantum harmonic oscillator. The prefactors haven't been checked against measurements, and an error of 0.1 eV in a barrier changes a rate 49-fold at 25 °C and 5.6-fold at 400 °C.", "hopping, in the easiest direction": {"prefactor": "3.0e12, 3.0e12, 3.0e12, 3.0e12 (from vibrations of 2.1, 2.8 and 4.3 THz at the site, and 2.2 and 3.7 THz across the saddle)", "note": "The barrier is under 3 kT from 250 °C in PBEsol, and from 400 °C in r²SCAN+rVV10. The motion is then no longer by separate hops, and the rate is only a scale.", "r²SCAN+rVV10": "6.2e9, 2.1e10, 8.8e10, 1.9e11", "PBEsol": "2.4e10, 6.4e10, 1.9e11, 3.5e11", "RPBE": "1.7e9, 7.5e9, 4.2e10, 1.1e11", "fastest_over_slowest": "15, 8.5, 4.6, 3.3"}, "exchange with a surface atom": {"prefactor": "3.0e12, 3.0e12, 3.0e12, 3.0e12 (assumed to be that for hopping in the easiest direction, so these rates may be tenfold off or more)", "r²SCAN+rVV10": "1.3e2, 1.5e4, 3.7e6, 7.6e7", "PBEsol": "1.4e-1, 6.7e1, 7.5e4, 3.7e6", "RPBE": "1.8e5, 5.0e6, 2.3e8, 1.9e9", "fastest_over_slowest": "1.3e6, 7.5e4, 3.0e3, 5.0e2"}}, "routes_in_r²SCAN+rVV10": {"barrier for hopping, in the easiest direction": "Routes of this height span the whole plane. On the corrected potential one of them has 3 moves, of 1.3, 0.9 and 0.8 Å, and advances by (2.8, 0.0) Å.", "barrier for exchange with a surface atom": "On the corrected potential the Au atom that is pushed out ends 2.4 Å from where the adatom was."}, "sites_and_saddles_in_r²SCAN+rVV10": {"lowest site": {"place": "a bridge", "nearest_neighbours_A": "2 Au at 2.55, 1 Au at 2.73, 1 Au at 2.75", "height_over_the_clean_slab's_outermost_atom_A": 1.79, "most_displaced_atom_of_the_slab": "Au, by 0.46 Å", "adatom's_Bader_charge_e": 0.01, "adatom's_Hirshfeld_moment_muB": 1.07, "cell's_moment_muB": 0.77, "change_in_the_work_function_eV": -0.26, "atoms_around_the_adatom_A": "Ir 0.00 0.00 0.00; Au 1.56 -0.05 -2.02; Au -1.57 -0.05 -2.01; Au 0.00 2.34 -1.40; Au 0.00 -2.40 -1.34; Au 2.84 2.44 -1.81; Au -2.84 2.44 -1.81; Au 2.84 -2.51 -1.77; Au -2.85 -2.51 -1.77"}, "saddle of the hop": {"energy_over_the_lowest_site_eV": 0.159, "place": "an hcp hollow (above an atom of the second layer)", "nearest_neighbours_A": "1 Au at 2.59, 2 Au at 2.60", "height_over_the_clean_slab's_outermost_atom_A": 1.9, "most_displaced_atom_of_the_slab": "Au, by 0.11 Å", "adatom's_Bader_charge_e": 0.05, "adatom's_Hirshfeld_moment_muB": 1.56, "cell's_moment_muB": 1.26, "change_in_the_work_function_eV": -0.35, "adatom's_rough_share_of_the_motion_along_the_path": 0.51, "atoms_around_the_adatom_A": "Ir 0.00 0.00 0.00; Au 1.45 0.82 -1.98; Au -1.52 0.80 -1.95; Au -0.05 -1.75 -1.93; Au -0.04 3.22 -1.87; Au 2.79 -1.68 -1.87; Au -2.88 -1.68 -1.88"}, "saddle of the exchange": {"energy_over_the_lowest_site_eV": 0.614, "nearest_neighbours_A": "1 Au at 2.49, 1 Au at 2.55, 1 Au at 2.62, 1 Au at 2.78", "height_over_the_clean_slab's_outermost_atom_A": 1.68, "most_displaced_atom_of_the_slab": "Au, by 2.00 Å, with its neighbours 1 Ir at 2.49, 1 Au at 2.63, 1 Au at 2.66 Å", "adatom's_Bader_charge_e": 0.08, "adatom's_Hirshfeld_moment_muB": 1.3, "cell's_moment_muB": 1.22, "change_in_the_work_function_eV": -0.09, "adatom's_rough_share_of_the_motion_along_the_path": 0.36, "atoms_around_the_adatom_A": "Ir 0.00 0.00 0.00; Au 0.49 -2.44 -0.06; Au -1.00 1.29 -1.96; Au 1.83 1.09 -1.51; Au -2.12 -1.25 -1.30; Au 3.23 -1.31 -1.64; Au 0.48 3.65 -1.68"}, "end of the exchange": {"energy_over_the_lowest_site_eV": -2.071, "nearest_neighbours_A": "1 Au at 2.57, 1 Au at 2.73, 1 Au at 2.76, 3 Au at 2.77, 2 Au at 2.80, 2 Au at 2.88", "height_over_the_clean_slab's_outermost_atom_A": -0.36, "most_displaced_atom_of_the_slab": "Au, by 2.24 Å, with its neighbours 1 Ir at 2.57, 1 Au at 2.78, 1 Au at 2.79 Å", "place": "in the place of the atom that it pushed out", "adatom's_Bader_charge_e": 0.03, "adatom's_Hirshfeld_moment_muB": 0.0, "change_in_the_work_function_eV": -0.22, "atoms_around_the_adatom_A": "Ir 0.00 0.00 0.00; Au 0.96 0.57 2.32; Au -1.38 -0.80 -2.21; Au -1.35 -2.39 0.36; Au -2.74 0.02 0.36; Au 1.45 -0.80 -2.22; Au 0.03 1.66 -2.22; Au 1.43 -2.38 0.38; Au -1.34 2.43 0.38; Au 2.86 0.02 0.35; Au 1.45 2.47 0.34; Au 0.04 -3.24 -2.16; Au -2.79 1.65 -2.16; Au 2.86 1.65 -2.17"}, "other site 1": {"energy_over_the_lowest_site_eV": 0.095, "place": "an fcc hollow (above no atom of the second layer)", "nearest_neighbours_A": "2 Au at 2.58, 1 Au at 2.59", "height_over_the_clean_slab's_outermost_atom_A": 1.86, "most_displaced_atom_of_the_slab": "Au, by 0.13 Å", "adatom's_Bader_charge_e": 0.04, "adatom's_Hirshfeld_moment_muB": 1.48, "cell's_moment_muB": 1.23, "change_in_the_work_function_eV": -0.34, "atoms_around_the_adatom_A": "Ir 0.00 0.00 0.00; Au -1.48 -0.87 -1.93; Au 0.02 1.72 -1.93; Au 1.50 -0.87 -1.93; Au -2.81 1.62 -1.85; Au 0.01 -3.28 -1.86; Au 2.85 1.63 -1.86"}}, "clean_surface": {"work_function_eV": {"r²SCAN+rVV10": 5.29, "PBEsol": 5.27, "RPBE": 5.06}, "top_layer's_d_band_centre_from_the_Fermi_level_eV": {"r²SCAN+rVV10": {"Au": -3.7}}}, "free_atom": {"moment_muB": {"r²SCAN+rVV10": 3.0, "PBEsol": 3.0, "RPBE": 3.0}}, "notes_on_the_results": {"doubts": ["The methods give the adatom unlike spins at its lowest site, with 1.1 μB in r²SCAN+rVV10, 0.0 μB in PBEsol and 0.1 μB in RPBE."]}, "run_times": ["r²SCAN+rVV10 relaxation of a bulk metal in the DFT code (1 atoms): 8 s on 8 vCPUs (AMD EPYC).", "r²SCAN+rVV10 relaxation of a clean slab (64 atoms): 347 s on 16 vCPUs (AMD EPYC).", "search for sites and paths on the learned potential PET-MAD-S v1.6.0 (65 atoms): 632 s on 8 vCPUs (AMD EPYC).", "r²SCAN+rVV10 single points that steer the search in the DFT code, 5 runs (65 atoms): 20 to 27 s each on one H100.", "search for sites and paths on the learned potential PET-MAD-S v1.6.0, corrected to the DFT points so far, 5 runs (65 atoms): 319 to 623 s each on 8 vCPUs (AMD EPYC, Intel Xeon).", "r²SCAN+rVV10 points that settle a minimum, and its search for lower states, in the DFT code, 4 runs (65 atoms): 40 to 138 s each on one H100.", "r²SCAN+rVV10 points that settle a saddle, and its search for lower states, in the DFT code, 5 runs (65 atoms): 59 to 5,585 s each on one H100.", "r²SCAN+rVV10 single point of a clean slab, with the search for lower states, in the DFT code (64 atoms): 30 s on one H100.", "r²SCAN+rVV10 states of a free atom in the DFT code (1 atoms): 242 s on 8 vCPUs (AMD EPYC).", "r²SCAN+rVV10 single points for the adatom's vibrations in the DFT code, 2 runs (65 atoms): 63 to 102 s each on one H100.", "PBEsol relaxation of a bulk metal in the DFT code (1 atoms): 7 s on 8 vCPUs (AMD EPYC).", "PBEsol relaxation of a clean slab, 2 runs (64 atoms): 80 to 748 s each on 16 vCPUs (Intel Xeon).", "PBEsol single point of a clean slab, with the search for lower states, in the DFT code (64 atoms): 280 s on 16 vCPUs (AMD EPYC).", "PBEsol states of a free atom in the DFT code (1 atoms): 30 s on 8 vCPUs (AMD EPYC).", "PBEsol points that settle a minimum, and its search for lower states, in the DFT code, 2 runs (65 atoms): 40 to 47 s each on one H100.", "PBEsol points that settle a saddle, and its search for lower states, in the DFT code, 3 runs (65 atoms): 50 to 53 s each on one H100.", "RPBE relaxation of a bulk metal in the DFT code (1 atoms): 7 s on 8 vCPUs (AMD EPYC).", "RPBE relaxation of a clean slab, 2 runs (64 atoms): 30 to 313 s each on 16 vCPUs (Intel Xeon).", "RPBE single point of a clean slab, with the search for lower states, in the DFT code (64 atoms): 246 s on 16 vCPUs (Intel Xeon).", "RPBE states of a free atom in the DFT code (1 atoms): 49 s on 8 vCPUs (AMD EPYC).", "RPBE points that settle a minimum, and its search for lower states, in the DFT code, 2 runs (65 atoms): 52 to 54 s each on one H100.", "RPBE points that settle a saddle, and its search for lower states, in the DFT code, 3 runs (65 atoms): 42 to 54 s each on one H100."]}